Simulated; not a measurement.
{"formula": "DyFeGe2O7", "space_group": "C2/m", "property": "band gap", "method": {"name": "HSE06, without phonons or spin–orbit coupling", "program": "our DFT code", "known_error": "In our tests on 44 magnetic insulators of 3d metals, HSE06 missed the measured gap, mostly an edge of absorption, by 0.7 eV on average, and was usually too wide."}, "notes": ["Whether the gap is direct is judged in the zone of the magnetic cell, which is twice as large as the crystal's primitive cell and folds its bands.", "Real 4f levels can lie within the gap, and absorb light below it.", "Excitations within a partly filled d shell can absorb light far below this gap.", "The remaining notes are on the crystal's structure and ground state.", "Dy is calculated as trivalent, with its 4f electrons held in the core, so their moment and levels are left out. Its PAW file is pslibrary's, regenerated with an added f projector that was set by agreement with VASP.", "r²SCAN+U can choose the wrong magnetic order, or give one to a crystal that really has none."], "structure": {"cell": {"a": 10.765, "b": 8.5, "c": 6.708, "beta": 117.71}, "sites": [["Dy", "4g", 0, 0.2116, 0], ["Fe", "4h", 0, 0.3028, 0.5], ["Ge", "4i", 0.2212, 0, 0.5154], ["Ge", "4i", 0.3002, 0, 0.0705], ["O", "4i", 0.1301, 0, 0.0309], ["O", "4i", 0.3166, 0, 0.8142], ["O", "4i", 0.3686, 0, 0.4656], ["O", "8j", 0.1124, 0.1651, 0.4024], ["O", "8j", 0.1128, 0.3213, 0.8298]], "relaxed_in": "r²SCAN+U (U = 2.5 eV on Fe)", "starting_structure": "a calculated one from the Materials Project"}, "values": {"band_gap_eV": 4.17, "gap_type": "indirect, but nearly direct", "least_direct_gap_eV": 4.19, "sizes_of_the_largest_moments_within_atomic_spheres_μB": {"Fe": 4.05}}, "ground_state": {"method": "r²SCAN+U", "program": "our DFT code", "energy_above_hull_meV_per_atom": 25, "band_gap_eV": 3.05, "magnetic_order_without_4f_moments": "antiferromagnetic"}, "notes_on_the_results": {"notes": ["The remaining notes are on the crystal's structure and ground state.", "The crystal's relaxation began in space group P2_1/m with 44 atoms in the primitive cell, and ended within 0.03 Å of the higher symmetry of space group C2/m."]}, "run_times": {"this_property": ["Our DFT code, HSE06 single point with band energies (44 atoms, 15 k-points, bands at 6 k-points, spin-polarised): 11 min on 32 vCPUs (AMD EPYC)."]}}